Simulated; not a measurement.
{"material": "amorphous Sb₄₈Ge₁₆Se₂₉S₇", "family": "selector and phase-change alloys", "design": {"base": "Sb", "second": "Ge", "second_percent": 16, "third": "S", "third_percent": 7, "fourth": "Se", "fourth_percent": 29}, "nominal_atomic_percent": {"Ge": 16.0, "S": 7.0, "Sb": 48.0, "Se": 29.0}, "method": "One cell of this glass, which learned potentials quenched from the melt and DFT then relaxed. One cell's values scatter about the glass's. The melts were cooled under a load, which was chosen to bring six trial glasses near their measured densities. So fast a quench leaves more disorder than a real glass has, and the composition may really crystallise or unmix. The cells were relaxed in r²SCAN+rVV10 at one k-point, without spin, first by VASP and then more tightly by our DFT code, which moved this cell's atoms by up to 0.63 Å. The density, the neighbours, the spectrum and HSE06's levels are our DFT code's, of the cells as it left them. The moduli, the formation energy and any dielectric constant are VASP's, of the cells as VASP had left them. A cell counts as relaxed if no force is over 0.15 eV/Å. A learned potential proposes how the ions follow a strain or a field, and directions in which it slides are pinned. That can leave one cell's modulus a fifth too high. The moduli are Voigt's averages, an upper bound. Neighbours are counted within 0.4 Å of the sum of their covalent radii but not across four-membered rings, and their means are over the atoms. The mean bond length averages each kind of bond's median. The formation energy is from the elements' crystals and molecules, whose runs had their own cutoff and k-meshes, with no correction. The electrons' responses are plain r²SCAN's. The spectrum is our DFT code's, of independent electrons on a 2×2×2 mesh, with the empty bands raised by HSE06's shift. Tauc's line is fitted where α is 100,000 to 400,000 per cm. The index is at 1550 nm, from that spectrum alone. The index leaves out the defects' absorption, below the Tauc gap or under 0.25 eV in r²SCAN. A nearly gapless cell's index can be a fifth from the others'. In plain r²SCAN this cell's gap is 0.35 eV at Γ, but 0.04 eV on the spectrum's mesh, so a gap at Γ overstates its band gap.", "check_against_measurements": {"summary": "Against measurements on chalcogenide films and glasses, this method's mean error, and its root-mean-square error in a change, were: density 3% low and 4% (32 cases, and 1 with no value); Young's modulus 14% low and 20% (32 cases); index 7% high and 11% (18 cases); dielectric constant κ 4% high and 24% (8 cases, and 2 with no value); Tauc gap 22% low and 29% (27 cases). Over amorphous materials of all sorts, they were 1% high and 2% for 50 bond lengths, and 1% high and 13% for 53 coordination numbers. Between like materials the Tauc gap did no better than predicting no change. There were too few cases to judge dielectric constant κ. No formation energy or thermal conductivity was compared. The check didn't have our DFT code's relaxation, spectra and levels, so the errors with those are untested.", "properties": {"density": {"bar": "met", "least_change_taken_as_resolved": "10%"}, "Young's modulus": {"bar": "missed, with an error in a change of 20%, against a bar of 13% and 44% for predicting no change", "least_change_taken_as_resolved": "22%"}, "refractive index": {"bar": "missed, with an error in a change of 11%, against a bar of 3.5% and 22% for predicting no change", "least_change_taken_as_resolved": "13%"}, "mean bond length": {"bar": "missed, with an error in a change of 2.7% among films, against a bar of 2% and 22% for predicting no change", "least_change_taken_as_resolved": "4%"}, "mean coordination number": {"bar": "missed, with an error in a change of 13% (15% among films), against a bar of 10% and 69% for predicting no change", "least_change_taken_as_resolved": "17%"}}, "failed": {"Tauc gap, between like materials": "an error in a change of 29%, against a bar of 9% and 24% for predicting no change"}}, "atoms_in_the_cell": {"Ge": 16, "S": 7, "Sb": 48, "Se": 29}, "density_g_per_cm3": 5.227, "youngs_modulus_gpa": null, "mean_coordination": 2.9, "mean_bond_length_angstrom": 2.651, "formation_energy_ev_per_atom": -0.049, "refractive_index": 4.39, "tauc_gap_ev": 0.513, "bulk_modulus_gpa": null, "shear_modulus_gpa": null, "hse06_gap_between_levels_at_gamma_ev": 0.473, "failures": ["It gave no response to a field. As VASP had left it, its gap in r²SCAN is under 0.25 eV, which is too narrow for a finite field."], "structure_from_the_learned_potential": {"cubic_cell_side_angstrom": 14.375, "positions_angstrom": {"Ge": [[12.797, 3.339, 8.053], [1.878, 1.059, 1.43], [13.158, 7.014, 0.03], [10.352, 13.963, 0.146], [1.723, 7.85, 12.334], [4.896, 0.606, 12.331], [9.022, 6.673, 6.005], [4.631, 5.278, 2.986], [9.51, 0.458, 5.736], [13.882, 11.687, 5.097], [11.125, 5.989, 8.818], [5.035, 3.559, 10.329], [8.935, 1.907, 2.626], [8.011, 5.358, 2.267], [4.125, 4.342, 8.121], [4.439, 2.762, 0.302]], "S": [[11.043, 7.629, 14.147], [6.296, 1.699, 9.822], [7.744, 3.315, 1.312], [13.981, 7.0, 12.276], [11.483, 2.263, 12.79], [5.217, 3.106, 6.624], [8.904, 14.205, 12.699]], "Sb": [[10.952, 11.303, 7.406], [8.601, 10.371, 13.47], [2.785, 11.391, 7.486], [0.207, 12.26, 9.491], [13.868, 2.63, 5.728], [5.045, 0.874, 7.615], [10.142, 8.228, 2.077], [4.93, 5.741, 0.289], [2.463, 2.145, 3.832], [0.743, 5.645, 2.847], [4.795, 6.739, 7.128], [6.009, 12.511, 3.929], [2.673, 7.508, 0.428], [12.619, 13.107, 11.419], [4.138, 9.927, 0.62], [5.894, 11.613, 10.95], [8.194, 3.045, 8.433], [13.306, 5.461, 5.088], [11.993, 0.62, 4.67], [11.765, 8.974, 11.135], [4.829, 10.401, 5.601], [7.301, 7.356, 0.683], [1.712, 13.921, 6.522], [9.391, 12.705, 9.429], [8.517, 12.283, 5.458], [2.359, 11.944, 13.894], [6.494, 5.184, 11.803], [2.844, 6.661, 4.504], [4.204, 8.308, 9.555], [1.006, 6.331, 6.876], [0.038, 11.747, 1.284], [1.411, 10.436, 11.625], [2.738, 9.544, 3.793], [12.911, 13.368, 6.953], [2.443, 1.063, 8.89], [13.783, 0.187, 0.816], [6.945, 7.576, 10.278], [8.881, 3.627, 11.224], [13.19, 10.739, 12.909], [0.457, 0.204, 12.542], [6.497, 8.552, 3.284], [10.844, 3.987, 0.081], [0.882, 9.568, 6.117], [13.162, 9.918, 8.711], [12.3, 8.644, 3.948], [7.037, 12.795, 13.362], [13.695, 2.84, 11.915], [0.049, 8.338, 2.019]], "Se": [[13.029, 1.641, 9.667], [4.793, 2.831, 2.936], [13.473, 5.458, 9.059], [3.842, 13.23, 10.902], [10.568, 4.161, 7.377], [1.24, 12.48, 3.608], [7.277, 6.166, 8.033], [10.24, 5.762, 2.988], [3.388, 2.595, 11.732], [11.201, 2.504, 2.266], [2.022, 3.244, 0.444], [10.612, 7.899, 7.581], [13.288, 4.654, 0.505], [8.561, 8.831, 4.885], [3.954, 0.17, 0.489], [8.621, 14.04, 2.06], [1.864, 3.598, 7.985], [2.772, 6.454, 10.691], [9.44, 10.271, 10.909], [9.77, 0.883, 8.117], [8.211, 2.285, 4.861], [11.991, 11.208, 3.729], [7.189, 10.86, 2.261], [6.675, 5.504, 4.266], [5.163, 9.553, 12.492], [3.752, 0.197, 5.028], [7.385, 12.121, 7.813], [10.582, 11.442, 0.28], [10.216, 5.87, 11.007]]}}, "structure_relaxed_by_dft": {"cubic_cell_side_angstrom": 14.462, "positions_angstrom": {"Ge": [[12.877, 3.392, 8.058], [1.899, 1.08, 1.372], [13.155, 7.051, 0.03], [10.463, 13.986, 0.2], [1.66, 7.9, 12.501], [5.002, 0.488, 12.5], [9.024, 6.737, 6.175], [4.626, 5.202, 3.098], [9.614, 0.51, 5.739], [14.04, 11.784, 5.146], [11.186, 6.005, 8.852], [5.138, 3.47, 10.432], [9.015, 1.925, 2.651], [8.056, 5.363, 2.352], [4.083, 4.2, 8.293], [4.536, 2.735, 0.263]], "S": [[11.032, 7.697, 14.345], [6.409, 1.641, 9.81], [7.794, 3.324, 1.357], [13.971, 7.056, 12.374], [11.49, 2.257, 12.914], [5.113, 2.967, 6.743], [8.991, 14.215, 12.863]], "Sb": [[11.098, 11.42, 7.416], [8.751, 10.356, 13.522], [2.913, 11.771, 7.552], [0.169, 12.237, 9.546], [13.974, 2.608, 5.744], [5.012, 0.757, 7.793], [10.213, 8.253, 2.214], [4.89, 5.816, 0.463], [2.521, 2.169, 3.774], [0.784, 5.718, 2.714], [4.432, 6.57, 7.217], [6.14, 12.69, 3.936], [2.75, 7.685, 0.535], [12.675, 13.216, 11.424], [4.119, 10.151, 0.709], [6.054, 11.632, 11.133], [8.198, 3.098, 8.315], [13.584, 5.407, 5.05], [12.087, 0.654, 4.653], [11.794, 9.009, 11.22], [4.759, 10.707, 5.539], [7.268, 7.352, 0.776], [1.702, 14.193, 6.601], [9.484, 12.834, 9.433], [8.623, 12.408, 5.456], [2.281, 12.002, 13.869], [6.641, 5.11, 11.869], [2.849, 7.06, 4.122], [4.203, 8.204, 9.667], [1.315, 6.646, 6.469], [14.394, 11.83, 1.154], [1.5, 10.427, 11.588], [2.663, 10.16, 3.681], [13.028, 13.511, 6.945], [2.436, 0.991, 9.133], [13.854, 0.245, 0.771], [6.973, 7.475, 10.25], [8.939, 3.558, 11.09], [13.31, 10.803, 12.85], [0.387, 0.275, 12.558], [6.496, 8.623, 3.417], [10.881, 4.032, 0.077], [0.992, 9.866, 6.36], [13.208, 9.913, 8.724], [12.423, 8.649, 4.021], [7.186, 12.756, 13.57], [13.663, 2.886, 11.958], [14.433, 8.385, 1.976]], "Se": [[13.084, 1.688, 9.69], [4.883, 2.746, 2.886], [13.546, 5.553, 8.935], [3.975, 13.21, 11.079], [10.626, 4.222, 7.358], [1.297, 12.56, 3.48], [7.153, 6.132, 7.975], [10.304, 5.783, 3.044], [3.496, 2.425, 11.808], [11.265, 2.528, 2.228], [2.116, 3.26, 0.385], [10.425, 7.99, 7.853], [13.351, 4.672, 0.471], [8.555, 8.908, 5.018], [4.023, 0.162, 0.549], [8.769, 14.116, 2.136], [1.838, 3.434, 8.439], [2.708, 6.456, 10.874], [9.546, 10.357, 10.95], [9.839, 0.931, 8.12], [8.286, 2.324, 4.887], [12.105, 11.233, 3.854], [7.215, 10.917, 2.341], [6.681, 5.502, 4.325], [5.207, 9.623, 12.534], [3.703, 0.209, 5.012], [7.483, 12.274, 7.806], [10.662, 11.468, 0.318], [10.376, 5.728, 11.081]]}}, "structure_as_vasp_had_left_it": {"cubic_cell_side_angstrom": 14.443, "positions_angstrom": {"Ge": [[12.876, 3.382, 8.114], [1.913, 0.983, 1.523], [13.162, 7.014, 0.002], [10.446, 14.066, 0.164], [1.673, 7.833, 12.392], [4.927, 0.56, 12.443], [9.092, 6.672, 6.063], [4.633, 5.068, 3.107], [9.565, 0.544, 5.749], [14.048, 11.787, 5.078], [11.179, 6.056, 8.87], [5.011, 3.626, 10.486], [9.02, 1.941, 2.645], [8.063, 5.348, 2.287], [4.126, 4.211, 8.223], [4.558, 2.585, 0.365]], "S": [[11.049, 7.721, 14.303], [6.361, 1.795, 10.024], [7.801, 3.305, 1.306], [13.953, 7.015, 12.321], [11.42, 2.325, 12.741], [5.27, 2.888, 6.821], [8.934, 14.27, 12.829]], "Sb": [[11.071, 11.468, 7.33], [8.732, 10.397, 13.615], [2.875, 11.449, 7.479], [0.164, 12.307, 9.566], [13.921, 2.678, 5.758], [5.083, 0.744, 8.017], [10.185, 8.264, 2.184], [4.909, 5.642, 0.445], [2.641, 2.043, 3.919], [0.738, 5.68, 2.798], [4.861, 6.503, 7.105], [6.071, 12.645, 3.786], [2.689, 7.431, 0.464], [12.65, 13.215, 11.472], [4.001, 9.892, 0.973], [6.124, 11.712, 11.046], [8.094, 3.316, 8.401], [13.456, 5.512, 5.125], [12.024, 0.735, 4.655], [11.725, 9.021, 11.248], [4.792, 10.575, 5.429], [7.241, 7.296, 0.687], [1.81, 14.002, 6.674], [9.351, 12.9, 9.268], [8.584, 12.436, 5.297], [2.4, 11.847, 13.912], [6.439, 5.43, 11.859], [2.879, 6.904, 4.234], [3.977, 8.183, 9.329], [1.294, 6.51, 6.571], [14.417, 11.741, 1.121], [1.521, 10.4, 11.546], [2.594, 10.013, 3.673], [13.048, 13.534, 6.871], [2.427, 1.018, 9.166], [13.838, 0.185, 0.872], [6.642, 7.975, 10.403], [8.774, 3.849, 11.197], [13.339, 10.786, 12.844], [0.391, 0.253, 12.64], [6.496, 8.575, 3.327], [10.847, 4.044, 0.007], [0.735, 9.72, 6.367], [13.121, 9.991, 8.777], [12.42, 8.71, 3.969], [7.145, 12.802, 13.56], [13.685, 2.871, 11.968], [0.007, 8.341, 1.945]], "Se": [[13.181, 1.641, 9.683], [4.985, 2.593, 2.944], [13.528, 5.533, 9.024], [3.96, 13.215, 10.982], [10.587, 4.198, 7.47], [1.387, 12.493, 3.476], [7.343, 6.195, 8.039], [10.314, 5.777, 2.97], [3.368, 2.515, 11.82], [11.264, 2.541, 2.169], [2.152, 3.186, 0.565], [10.541, 7.989, 7.699], [13.332, 4.638, 0.458], [8.551, 8.865, 4.956], [3.961, 0.03, 0.612], [8.771, 14.109, 2.139], [1.881, 3.413, 8.162], [2.623, 6.4, 10.68], [9.51, 10.375, 11.061], [9.73, 0.935, 8.143], [8.293, 2.391, 4.875], [12.11, 11.294, 3.754], [7.255, 10.861, 2.252], [6.713, 5.481, 4.284], [5.381, 9.571, 12.36], [3.867, 0.105, 5.174], [7.43, 12.185, 7.634], [10.722, 11.557, 0.279], [10.256, 5.981, 11.077]]}}, "notes_on_the_results": {"why_null": "Values of youngs_modulus_gpa, bulk_modulus_gpa and shear_modulus_gpa that aren't known to be sound are left out."}, "run_times": ["melt and quench on a learned NEP in LAMMPS, and an anneal on PET-MAD-S 1.6, 6 runs (100 atoms): 1,068 to 1,305 s each on 4 vCPUs (AMD EPYC).", "r²SCAN+rVV10 relaxation in our DFT code, 6 runs (100 atoms): 84 to 215 s each on 8 vCPUs (AMD EPYC, Intel Xeon).", "r²SCAN optical spectrum and HSE06 levels in our DFT code, 6 runs (100 atoms): 112 to 149 s each on 16 vCPUs (AMD EPYC)."]}